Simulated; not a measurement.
{"formula": "PbFeP2O7", "space_group": "P2_1/c", "property": "band gap", "method": {"name": "HSE06, without phonons or spin–orbit coupling, but for the values that name the coupling", "program": "dft", "known_error": "In our tests on 44 magnetic insulators of 3d metals, HSE06 missed the measured gap, mostly an edge of absorption, by 0.7 eV on average, and was usually too wide."}, "notes": ["Excitations within a partly filled d shell can absorb light far below this gap.", "That is with the moments along c, and is only an estimate, since a magnet's band edges may be other states in the two methods.", "The remaining notes are on the crystal's structure and ground state.", "r²SCAN+U can choose the wrong magnetic order, or give one to a crystal that really has none."], "caution": "The crystal's structure or ground state is in some doubt; see the notes after the results.", "structure": {"cell": {"a": 5.405, "b": 8.323, "c": 13.858, "beta": 112.07}, "sites": [["Pb", "4e", 0.0654, 0.1745, 0.2788], ["Fe", "4e", 0.4272, 0.1488, 0.6059], ["P", "4e", 0.2013, 0.6997, 0.0176], ["P", "4e", 0.413, 0.5384, 0.6629], ["O", "4e", 0.0688, 0.1708, 0.4747], ["O", "4e", 0.2015, 0.6855, 0.908], ["O", "4e", 0.2809, 0.6157, 0.5489], ["O", "4e", 0.2875, 0.0637, 0.7997], ["O", "4e", 0.2908, 0.621, 0.7331], ["O", "4e", 0.3335, 0.1376, 0.1509], ["O", "4e", 0.4203, 0.5968, 0.0963]], "relaxed_in": "r²SCAN+U (U = 2.5 eV on Fe)", "starting_structure": "a calculated one from the Materials Project"}, "values": {"band_gap_eV": 4.09, "gap_type": "direct", "valence_top_at": "Γ", "conduction_bottom_at": "Γ", "least_direct_gap_eV": 4.09, "band_gap_with_spin_orbit_eV": 3.74, "sizes_of_the_largest_moments_within_atomic_spheres_μB": {"Fe": 3.42}}, "ground_state": {"method": "r²SCAN+U", "program": "dft", "energy_above_hull_meV_per_atom": 0, "band_gap_eV": 3.44, "band_gap_with_spin_orbit_eV": 3.08, "magnetic_order": "antiferromagnetic"}, "notes_on_the_results": {"notes": ["The gap with spin–orbit coupling is HSE06's, less the 0.35 eV that the coupling takes from the gap in r²SCAN+U on this structure.", "The remaining notes are on the crystal's structure and ground state.", "The ground state's band edges weren't searched for again with spin–orbit coupling, so its gap with that may be too wide."]}, "run_times": {"this_property": ["HSE06 single point with band energies (44 atoms, 18 k-points, bands at 6 k-points, spin-polarised): 2.2 min on 32 vCPUs (AMD EPYC)."]}}